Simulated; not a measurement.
{"series": "The ions of TiCpX2, in the gas", "what_changes": "the ligand X", "about": "These values are gathered from the members' own records, and the series may have further members that aren't given here. A pair of members is compared in the methods that have both. The methods disagree on it if two put it in opposite orders, each by more than any stated margin, and it's otherwise too close to tell if one is within that margin. Signs are counted likewise. A percentage is null where the mean size is within the margin. Agreement between methods doesn't show that they're right.", "quantities": [{"quantity": "the vertical ionisation energy, in eV", "methods_and_checks": ["Single points in PySCF, in a triple-zeta basis with diffuse functions (quadruple zeta for CCSD(T)), on ωB97X-D3(BJ) structures, with a shared spin–orbit shift and, unless the value is vertical, zero-point energy. A member may never have been made. The check that follows covers only the members that are marked as within it. On 24 measured vertical ionisation energies of transition metals' compounds (d⁰ and d¹⁰ halides and oxides, metallocenes and two carbonyls), ωB97M-V is off by a mean of 0.22 eV (2.3%), which passes the limit of 5% that was set beforehand, as do its trends."], "members": [{"member": "TiCpH2 (X = H)", "ωB97M-V": 7.57, "PBE0-D3(BJ)": 7.47, "r²SCAN-D4": 7.33, "B2GP-PLYP-D3(BJ)": 7.36, "CCSD(T)": 7.43}, {"member": "TiCpMe2 (X = Me)", "ωB97M-V": 7.0, "PBE0-D3(BJ)": 6.86, "r²SCAN-D4": 6.69, "B2GP-PLYP-D3(BJ)": 6.75, "CCSD(T)": 6.88}, {"member": "TiCpF2 (X = F)", "ωB97M-V": 7.98, "PBE0-D3(BJ)": 7.87, "r²SCAN-D4": 7.62, "B2GP-PLYP-D3(BJ)": 7.71, "CCSD(T)": 7.81}, {"member": "TiCpCl2 (X = Cl)", "ωB97M-V": 8.01, "PBE0-D3(BJ)": 7.85, "r²SCAN-D4": 7.6, "B2GP-PLYP-D3(BJ)": 7.56, "CCSD(T)": 7.73}, {"member": "TiCpBr2 (X = Br)", "note": "ωB97M-V is 0.37 eV from CCSD(T) for this value, so the main value is unsure. CCSD(T) is unsure, since its triples move it by 0.63 eV for this value.", "ωB97M-V": 7.96, "PBE0-D3(BJ)": 7.74, "r²SCAN-D4": 7.49, "B2GP-PLYP-D3(BJ)": 7.39, "CCSD(T)": 7.58}, {"member": "TiCp(NH2)2 (X = NH2, amido)", "ωB97M-V": 6.46, "PBE0-D3(BJ)": 6.33, "r²SCAN-D4": 6.12, "B2GP-PLYP-D3(BJ)": 6.07, "CCSD(T)": 6.2}, {"member": "TiCp(OH)2 (X = OH, hydroxo)", "ωB97M-V": 7.02, "PBE0-D3(BJ)": 6.9, "r²SCAN-D4": 6.68, "B2GP-PLYP-D3(BJ)": 6.69, "CCSD(T)": 6.81}, {"member": "TiCp(OMe)2 (X = OMe, methoxo)", "ωB97M-V": 6.7, "PBE0-D3(BJ)": 6.54, "r²SCAN-D4": 6.32, "B2GP-PLYP-D3(BJ)": 6.26}], "agreement": {"margin": 0.05, "all methods": {"on_each_member's_sign": {"agree": 8, "disagree": 0}, "on_each_pair's_order": {"agree": 23, "disagree": 0, "too_close_to_tell": 5}}, "PBE0-D3(BJ) against ωB97M-V": {"on_each_member's_sign": {"agree": 8, "disagree": 0}, "on_each_pair's_order": {"agree": 24, "disagree": 0, "too_close_to_tell": 4}, "mean_difference": -0.142, "mean_absolute_difference_as_percent_of_the_mean_size": 1.9, "mean_absolute_difference_in_changes_between_members_as_percent_of_their_mean_size": 5.9}, "r²SCAN-D4 against ωB97M-V": {"on_each_member's_sign": {"agree": 8, "disagree": 0}, "on_each_pair's_order": {"agree": 24, "disagree": 0, "too_close_to_tell": 4}, "mean_difference": -0.356, "mean_absolute_difference_as_percent_of_the_mean_size": 4.9, "mean_absolute_difference_in_changes_between_members_as_percent_of_their_mean_size": 10.9}, "B2GP-PLYP-D3(BJ) against ωB97M-V": {"on_each_member's_sign": {"agree": 8, "disagree": 0}, "on_each_pair's_order": {"agree": 23, "disagree": 0, "too_close_to_tell": 5}, "mean_difference": -0.364, "mean_absolute_difference_as_percent_of_the_mean_size": 5.0, "mean_absolute_difference_in_changes_between_members_as_percent_of_their_mean_size": 19.8}, "CCSD(T) against ωB97M-V": {"on_each_member's_sign": {"agree": 7, "disagree": 0}, "on_each_pair's_order": {"agree": 17, "disagree": 0, "too_close_to_tell": 4}, "mean_difference": -0.223, "mean_absolute_difference_as_percent_of_the_mean_size": 3.0, "mean_absolute_difference_in_changes_between_members_as_percent_of_their_mean_size": 15.2}}}, {"quantity": "the adiabatic ionisation energy, in eV", "methods_and_checks": ["Single points in PySCF, in a triple-zeta basis with diffuse functions (quadruple zeta for CCSD(T)), on ωB97X-D3(BJ) structures, with a shared spin–orbit shift and, unless the value is vertical, zero-point energy. A member may never have been made. Each ion has the lowest form that any start reached. Other isomers weren't searched for, and may lie lower. The check that follows covers only the members that are marked as within it. On 23 measured adiabatic ionisation energies of transition metals' compounds (small oxides, carbonyls, Cp compounds and three monofluorides), ωB97M-V is off by a mean of 0.22 eV (2.9%), which passes the limit of 5% that was set beforehand, as do its trends."], "members": [{"member": "TiCpH2 (X = H)", "note": "TiCpH2⁺ has 1 new H–H contact at a bonding distance (0.78 Å). So this value isn't comparable with an intact ion's.", "ωB97M-V": 6.36, "PBE0-D3(BJ)": 6.25, "r²SCAN-D4": 6.32, "B2GP-PLYP-D3(BJ)": 6.34, "CCSD(T)": 6.51}, {"member": "TiCpMe2 (X = Me)", "ωB97M-V": 6.77, "PBE0-D3(BJ)": 6.62, "r²SCAN-D4": 6.45, "B2GP-PLYP-D3(BJ)": 6.5, "CCSD(T)": 6.59}, {"member": "TiCpF2 (X = F)", "ωB97M-V": 7.84, "PBE0-D3(BJ)": 7.72, "r²SCAN-D4": 7.52, "B2GP-PLYP-D3(BJ)": 7.62, "CCSD(T)": 7.7}, {"member": "TiCpCl2 (X = Cl)", "ωB97M-V": 7.9, "PBE0-D3(BJ)": 7.73, "r²SCAN-D4": 7.53, "B2GP-PLYP-D3(BJ)": 7.49, "CCSD(T)": 7.63}, {"member": "TiCpBr2 (X = Br)", "ωB97M-V": 7.85, "PBE0-D3(BJ)": 7.65, "r²SCAN-D4": 7.44, "B2GP-PLYP-D3(BJ)": 7.33, "CCSD(T)": 7.51}, {"member": "TiCp(NH2)2 (X = NH2, amido)", "ωB97M-V": 6.36, "PBE0-D3(BJ)": 6.23, "r²SCAN-D4": 6.07, "B2GP-PLYP-D3(BJ)": 6.04, "CCSD(T)": 6.14}, {"member": "TiCp(OH)2 (X = OH, hydroxo)", "ωB97M-V": 6.86, "PBE0-D3(BJ)": 6.74, "r²SCAN-D4": 6.58, "B2GP-PLYP-D3(BJ)": 6.58, "CCSD(T)": 6.67}, {"member": "TiCp(OMe)2 (X = OMe, methoxo)", "ωB97M-V": 6.51, "PBE0-D3(BJ)": 6.37, "r²SCAN-D4": 6.21, "B2GP-PLYP-D3(BJ)": 6.13}], "agreement": {"margin": 0.05, "all methods": {"on_each_member's_sign": {"agree": 8, "disagree": 0}, "on_each_pair's_order": {"agree": 23, "disagree": 2, "too_close_to_tell": 3}}, "PBE0-D3(BJ) against ωB97M-V": {"on_each_member's_sign": {"agree": 8, "disagree": 0}, "on_each_pair's_order": {"agree": 24, "disagree": 0, "too_close_to_tell": 4}, "mean_difference": -0.142, "mean_absolute_difference_as_percent_of_the_mean_size": 2.0, "mean_absolute_difference_in_changes_between_members_as_percent_of_their_mean_size": 4.4}, "r²SCAN-D4 against ωB97M-V": {"on_each_member's_sign": {"agree": 8, "disagree": 0}, "on_each_pair's_order": {"agree": 23, "disagree": 1, "too_close_to_tell": 4}, "mean_difference": -0.291, "mean_absolute_difference_as_percent_of_the_mean_size": 4.1, "mean_absolute_difference_in_changes_between_members_as_percent_of_their_mean_size": 14.1}, "B2GP-PLYP-D3(BJ) against ωB97M-V": {"on_each_member's_sign": {"agree": 8, "disagree": 0}, "on_each_pair's_order": {"agree": 23, "disagree": 2, "too_close_to_tell": 3}, "mean_difference": -0.302, "mean_absolute_difference_as_percent_of_the_mean_size": 4.3, "mean_absolute_difference_in_changes_between_members_as_percent_of_their_mean_size": 21.6}, "CCSD(T) against ωB97M-V": {"on_each_member's_sign": {"agree": 7, "disagree": 0}, "on_each_pair's_order": {"agree": 17, "disagree": 1, "too_close_to_tell": 3}, "mean_difference": -0.17, "mean_absolute_difference_as_percent_of_the_mean_size": 3.0, "mean_absolute_difference_in_changes_between_members_as_percent_of_their_mean_size": 20.4}}}, {"quantity": "the adiabatic electron affinity, in eV", "methods_and_checks": ["Single points in PySCF, in a triple-zeta basis with diffuse functions (quadruple zeta for CCSD(T)), on ωB97X-D3(BJ) structures, with a shared spin–orbit shift and, unless the value is vertical, zero-point energy. A member may never have been made. Each ion has the lowest form that any start reached. Other isomers weren't searched for, and may lie lower. The check that follows covers only the members that are marked as within it. On 36 measured adiabatic electron affinities of transition metals' compounds (mostly oxides and carbonyls, with only two halides), ωB97M-V is off by a mean of 0.20 eV (9.8%), which passes the limit of 12% that was set beforehand, as do its trends."], "members": [{"member": "TiCpH2 (X = H)", "ωB97M-V": 0.98, "PBE0-D3(BJ)": 0.95, "r²SCAN-D4": 0.98, "B2GP-PLYP-D3(BJ)": 0.81, "CCSD(T)": 0.84}, {"member": "TiCpMe2 (X = Me)", "ωB97M-V": 0.63, "PBE0-D3(BJ)": 0.59, "r²SCAN-D4": 0.59, "B2GP-PLYP-D3(BJ)": 0.49, "CCSD(T)": 0.54}, {"member": "TiCpF2 (X = F)", "note": "The singlet of TiCpF2⁻ lies too close to its triplet to be sure of its spin.", "ωB97M-V": 0.6, "PBE0-D3(BJ)": 0.57, "r²SCAN-D4": 0.53, "B2GP-PLYP-D3(BJ)": 0.49, "CCSD(T)": 0.48}, {"member": "TiCpCl2 (X = Cl)", "ωB97M-V": 1.56, "PBE0-D3(BJ)": 1.44, "r²SCAN-D4": 1.36, "B2GP-PLYP-D3(BJ)": 1.33, "CCSD(T)": 1.33}, {"member": "TiCpBr2 (X = Br)", "ωB97M-V": 1.78, "PBE0-D3(BJ)": 1.63, "r²SCAN-D4": 1.54, "B2GP-PLYP-D3(BJ)": 1.5, "CCSD(T)": 1.54}, {"member": "TiCp(NH2)2 (X = NH2, amido)", "ωB97M-V": 0.0, "PBE0-D3(BJ)": -0.03, "r²SCAN-D4": 0.0, "B2GP-PLYP-D3(BJ)": -0.11, "CCSD(T)": -0.09}, {"member": "TiCp(OH)2 (X = OH, hydroxo)", "note": "The singlet of TiCp(OH)2⁻ lies too close to its triplet to be sure of its spin.", "ωB97M-V": 0.01, "PBE0-D3(BJ)": 0.0, "r²SCAN-D4": -0.01, "B2GP-PLYP-D3(BJ)": -0.1, "CCSD(T)": -0.09}, {"member": "TiCp(OMe)2 (X = OMe, methoxo)", "note": "In ωB97M-V the anion lies above the neutral and a free electron, so it's at best metastable. The methods disagree on the spin of TiCp(OMe)2⁻: the triplet is lower in PBE0-D3(BJ) and r²SCAN-D4, by up to 0.11 eV. The relaxed TiCp(OMe)2⁻ is taken as the singlet in every method. TiCp(OMe)2⁻ holds its electron so weakly that more diffuse functions might bind it markedly more.", "ωB97M-V": -0.03, "PBE0-D3(BJ)": -0.17, "r²SCAN-D4": -0.1, "B2GP-PLYP-D3(BJ)": -0.16}], "agreement": {"margin": 0.05, "all methods": {"on_each_member's_sign": {"agree": 5, "disagree": 0, "too_close_to_tell": 3}, "on_each_pair's_order": {"agree": 24, "disagree": 0, "too_close_to_tell": 4}}, "PBE0-D3(BJ) against ωB97M-V": {"on_each_member's_sign": {"agree": 5, "disagree": 0, "too_close_to_tell": 3}, "on_each_pair's_order": {"agree": 24, "disagree": 0, "too_close_to_tell": 4}, "mean_difference": -0.0688, "mean_absolute_difference_as_percent_of_the_mean_size": 9.8, "mean_absolute_difference_in_changes_between_members_as_percent_of_their_mean_size": 7.7}, "r²SCAN-D4 against ωB97M-V": {"on_each_member's_sign": {"agree": 5, "disagree": 0, "too_close_to_tell": 3}, "on_each_pair's_order": {"agree": 24, "disagree": 0, "too_close_to_tell": 4}, "mean_difference": -0.08, "mean_absolute_difference_as_percent_of_the_mean_size": 11.4, "mean_absolute_difference_in_changes_between_members_as_percent_of_their_mean_size": 12.2}, "B2GP-PLYP-D3(BJ) against ωB97M-V": {"on_each_member's_sign": {"agree": 5, "disagree": 0, "too_close_to_tell": 3}, "on_each_pair's_order": {"agree": 24, "disagree": 0, "too_close_to_tell": 4}, "mean_difference": -0.16, "mean_absolute_difference_as_percent_of_the_mean_size": 22.9, "mean_absolute_difference_in_changes_between_members_as_percent_of_their_mean_size": 8.5}, "CCSD(T) against ωB97M-V": {"on_each_member's_sign": {"agree": 5, "disagree": 0, "too_close_to_tell": 2}, "on_each_pair's_order": {"agree": 19, "disagree": 0, "too_close_to_tell": 2}, "mean_difference": -0.144, "mean_absolute_difference_as_percent_of_the_mean_size": 18.2, "mean_absolute_difference_in_changes_between_members_as_percent_of_their_mean_size": 8.7}}}, {"quantity": "the peak of the total cross section for ionisation by electrons, in Å²", "methods_and_checks": ["The binary-encounter-Bethe (BEB) model, on PySCF's Hartree–Fock orbitals with its threshold moved to DFT's ionisation energy, or on G₀W₀'s levels from ωB97X-D3(BJ). Both have core potentials beyond Ne. On 1 measured peak cross section of a transition metal's compound, BEB on Hartree–Fock's levels is off by 0.30 Å² (2.0%), but that is too few to judge."], "members": [{"member": "TiCpH2 (X = H)", "BEB on Hartree–Fock's levels": 15.1, "BEB on G₀W₀'s levels": 16.7}, {"member": "TiCpMe2 (X = Me)", "BEB on Hartree–Fock's levels": 20.7, "BEB on G₀W₀'s levels": 23.3}, {"member": "TiCpF2 (X = F)", "BEB on Hartree–Fock's levels": 14.8, "BEB on G₀W₀'s levels": 16.9}, {"member": "TiCpCl2 (X = Cl)", "BEB on Hartree–Fock's levels": 19.5, "BEB on G₀W₀'s levels": 22.1}, {"member": "TiCpBr2 (X = Br)", "BEB on Hartree–Fock's levels": 21.3, "BEB on G₀W₀'s levels": 23.9}, {"member": "TiCp(NH2)2 (X = NH2, amido)", "BEB on Hartree–Fock's levels": 19.7, "BEB on G₀W₀'s levels": 22.5}, {"member": "TiCp(OH)2 (X = OH, hydroxo)", "BEB on Hartree–Fock's levels": 17.4, "BEB on G₀W₀'s levels": 20.0}, {"member": "TiCp(OMe)2 (X = OMe, methoxo)", "BEB on Hartree–Fock's levels": 22.5, "BEB on G₀W₀'s levels": 26.0}], "agreement": {"BEB on G₀W₀'s levels against BEB on Hartree–Fock's levels": {"on_each_member's_sign": {"agree": 8, "disagree": 0}, "on_each_pair's_order": {"agree": 27, "disagree": 1}, "mean_difference": 2.55, "mean_absolute_difference_as_percent_of_the_mean_size": 13.5, "mean_absolute_difference_in_changes_between_members_as_percent_of_their_mean_size": 17.7}}}, {"quantity": "the mean static electronic polarisability, in Å³", "methods_and_checks": ["ωB97M-V without its VV10 term, in PySCF, with all electrons in x2c-TZVPPall and diffuse functions. The polarisability is the electronic part alone, from the dipole in small static fields. The check that follows covers only the members that are marked as within it. On 16 measured polarisabilities (of hydrides, halides, three metallocenes and OsO4), ωB97M-V is off by a mean of 0.31 Å³ (3.6%), which passes the limit of 6% that was set beforehand, as do its trends."], "members": [{"member": "TiCpH2 (X = H)", "ωB97M-V": 13.7}, {"member": "TiCpMe2 (X = Me)", "ωB97M-V": 17.1}, {"member": "TiCpF2 (X = F)", "ωB97M-V": 11.9}, {"member": "TiCpCl2 (X = Cl)", "ωB97M-V": 16.6}, {"member": "TiCpBr2 (X = Br)", "ωB97M-V": 19.0}, {"member": "TiCp(NH2)2 (X = NH2, amido)", "ωB97M-V": 15.6}, {"member": "TiCp(OH)2 (X = OH, hydroxo)", "ωB97M-V": 13.6}, {"member": "TiCp(OMe)2 (X = OMe, methoxo)", "ωB97M-V": 18.0}]}]}